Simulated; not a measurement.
{"formula": "MnFePt3", "space_group": "C2/c", "property": "relaxed structure and formation energy", "method": {"name": "r²SCAN", "program": "our DFT code", "known_error": "On magnetic metals in our tests, it missed measured formation enthalpies by 0.08 eV per atom and volumes by 2% on average. Its competing phases and elements may have used any of our builds. Put on one zero, their energies agreed within 0.13 meV per atom in nine of ten, but about one magnetic run in fifty ended in another state."}, "notes": ["A learned potential took the relaxation's first steps, and DFT finished it. No distortion of lower symmetry was looked for, except any that an order of spins or orbitals brings, so the crystal may be unstable against one.", "The values with spin–orbit coupling rest on a further run, with no atom moved and the spins started along c. All the others leave it out. In our tests on six compounds, our DFT code and VASP differed by 0.01 eV per atom on average in the coupling's effect on the formation energy.", "The hull is built from a list of measured and predicted phases of these elements, in the same method. Most of those were relaxed by a learned potential and then loosely by DFT, which in a few left the potential's cell as it was.", "In our tests the cohesive energies of 22 transition metals missed by 0.4 eV per atom on average, and a compound carries its elements' errors in proportion.", "The states at the Fermi level are averaged over about 0.1 eV.", "A label such as Pt1 counts that element's sites, in the structure's order.", "The formation energy is relative to antiferromagnetic δ-Mn (lower in r²SCAN than its usual form), ferromagnetic bcc Fe and fcc Pt.", "Our list of phases has no other structure of this formula, so none was compared.", "r²SCAN puts the magnetic metals Cr, Fe and Co too low in energy beside many of their compounds, so one that has been made can seem unstable, most of all where that element is among its competing phases. In our tests, the formation energies of CoSb, Co₂P, Zr₂Co, HfCo₂, FeGe, FeSi and Cr₃Si lay about 0.1 to 0.2 eV per atom above measured ones, but those of Pt's alloys with Cr or Fe (CrPt₃, FePt, FePt₃ and Fe₃Pt) lay about as far below.", "r²SCAN can give a metal moments that are too large, or that the real one lacks, and can choose the wrong order."], "caution": "Some of these results are doubtful; see the notes after them.", "values": {"formation_energy_eV_per_atom": -0.443, "energy_above_hull_meV_per_atom": 54, "cohesive_energy_eV_per_atom": 5.43, "band_gap_eV": 0.0, "states_at_fermi_level_per_eV_per_atom": 0.52, "unenhanced_sommerfeld_coefficient_mJ_per_K2_per_mol_of_atoms": 1.22, "density_g_per_cm3": 15.83, "volume_Å3_per_atom": 14.61, "magnetic_order": "antiferromagnetic", "kind_of_order_is_decided_in_this_method": true, "net_moment_μB_per_formula_unit": 0.0, "formation_energy_with_spin_orbit_eV_per_atom": -0.422, "band_gap_with_spin_orbit_eV": 0.0, "states_at_fermi_level_with_spin_orbit_per_eV_per_atom": 0.54, "dimensions_of_bonding": 3, "is_polar": false, "nearest_neighbours_Å": {"Fe–Pt": 2.62, "Mn–Pt": 2.64}, "neighbours": {"Mn": "9 Pt at 2.64 to 2.98 Å and 3 Fe (2 at 2.79 and 1 at 2.96 Å) [cuboctahedron]", "Fe": "9 Pt at 2.62 to 2.92 Å and 3 Mn (2 at 2.79 and 1 at 2.96 Å) [cuboctahedron]", "Pt1": "3 Fe (2 at 2.63 and 1 at 2.92 Å), 2 Mn at 2.65 Å and 7 Pt (3 at 2.79, 2 at 2.81 and 2 at 2.82 Å) [cuboctahedron]", "Pt2": "4 Mn (2 at 2.71 and 2 at 2.72 Å), 4 Fe at 2.74 Å and 4 Pt (1 at 2.78 and 3 at 2.79 Å) [cuboctahedron]", "Pt3": "2 Fe at 2.62 Å, 3 Mn (2 at 2.64 and 1 at 2.98 Å) and 7 Pt at 2.78 to 2.83 Å [cuboctahedron]"}, "lowest_mixture_of_other_formulas": [{"formula": "Mn3Pt5", "space_group": "Cmmm", "share_of_atoms": 0.457, "formation_energy_eV_per_atom": -0.642, "structure_is_by_analogy": true}, {"formula": "FePt", "space_group": "P4/mmm", "share_of_atoms": 0.371, "formation_energy_eV_per_atom": -0.341, "structure_is_from": "the Materials Project"}, {"formula": "Mn2FePt9", "space_group": "P4/mmm", "share_of_atoms": 0.171, "formation_energy_eV_per_atom": -0.449, "structure_is_from": "Alexandria"}], "energy_above_that_mixture_meV_per_atom": 54}, "structure": {"cell": {"a": 4.575, "b": 14.431, "c": 4.577, "beta": 104.8}, "sites": [["Mn", "4e", 0, 0.149, 0.25], ["Fe", "4e", 0, 0.3542, 0.25], ["Pt", "4e", 0, 0.5565, 0.25], ["Pt", "4e", 0, 0.7497, 0.25], ["Pt", "4e", 0, 0.9422, 0.25]], "relaxed_in": "r²SCAN", "before_relaxation": {"source": "a calculated one from the Alexandria database", "space_group": "C2/c", "cell": {"a": 4.663, "b": 14.194, "c": 4.658, "beta": 106.25}, "sites": [["Mn", "4e", 0, 0.1487, 0.25], ["Fe", "4e", 0, 0.3546, 0.25], ["Pt", "4e", 0, 0.5546, 0.25], ["Pt", "4e", 0, 0.7495, 0.25], ["Pt", "4e", 0, 0.9434, 0.25]]}}, "notes_on_the_results": {"notes": ["In its magnetic order, a distortion strains the crystal by up to 0.2% and shifts atoms by up to 0.02 Å, which is averaged out in the structure that is given."]}, "run_times": {"relaxation_and_ground_state": ["The learned potential PET-OMat, first guess at the structure, which DFT may not use (10 atoms): 9 s on 4 vCPUs (AMD EPYC).", "Our DFT code, r²SCAN single point (10 atoms, 60 k-points, spin-polarised): 26 s on 4 vCPUs (Intel Xeon).", "Our DFT code, r²SCAN single point, 28 runs (spin-polarised): from 11 s (10 atoms, 360 k-points, light settings) to 77 s (20 atoms, 336 k-points) on 16 vCPUs, summing to 18 min.", "Our DFT code, r²SCAN relaxation, 4 runs (spin-polarised): from 37 s (10 atoms, 280 k-points, 6 steps) to 92 s (20 atoms, 128 k-points, 5 steps) on 16 vCPUs (Intel Xeon), summing to 4.3 min.", "Our DFT code, r²SCAN single point with band energies, 2 runs (20 atoms, 336 k-points, spin-polarised): 2.5 min (bands at 214 k-points) and 2.8 min (bands at 213 k-points) on 16 vCPUs (Intel Xeon).", "Our DFT code, r²SCAN single point with density of states (20 atoms, 72 k-points, 576-point k-mesh for the density of states, spin-polarised): 1.8 min on 16 vCPUs (Intel Xeon).", "Our DFT code, r²SCAN+SOC single point with density of states (20 atoms, 72 k-points, 576-point k-mesh for the density of states): 8.6 min on 16 vCPUs (Intel Xeon).", "Together these used 10 vCPU-hours."]}}